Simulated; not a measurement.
{"formula": "Sr2(CN2)ICl", "space_group": "Cm", "property": "effective masses", "method": {"name": "r²SCAN without spin–orbit coupling or phonons, as the bare bands' conductivity masses, averaged over each edge's carriers at 300 K", "program": "The DFT code and BoltzTraP2 26.3.1", "known_error": "In our tests against HSE06 with spin–orbit coupling, r²SCAN's mean masses were 8% off for the electrons of 12 semiconductors and 13% off for the holes of nine, which were mostly too light."}, "notes": ["A carrier's mass is the harmonic mean over directions.", "The distance to the next band is the least at one k-point, among the states within 0.1 eV of the edge.", "Spin–orbit coupling on its heavy atoms can change the masses markedly.", "Coordinates of k are in the reciprocal axes of the conventional cell.", "The remaining notes are on the crystal's structure and ground state.", "The gap in r²SCAN is typically 20 to 30% too narrow, by our tests."], "structure": {"cell": {"a": 9.608, "b": 4.33, "c": 8.519, "beta": 96.26}, "sites": [["Sr", "2a", 0, 0, 0], ["Sr", "2a", 0.3714, 0, 0.6154], ["C", "2a", 0.683, 0, 0.8189], ["N", "2a", 0.5655, 0, 0.8638], ["N", "2a", 0.8002, 0, 0.7742], ["I", "2a", 0.3195, 0, 0.1997], ["Cl", "2a", 0.0616, 0, 0.5308]], "relaxed_in": "r²SCAN", "starting_structure": "a calculated one from the Open Quantum Materials Database"}, "values": {"electron_mass_mₑ": 0.48, "electron_masses_by_direction_mₑ": {"along b": 0.41, "at 17° from the normal to the ab plane": 0.45, "at 17° from a": 0.64}, "electron_density_of_states_mass_mₑ": 0.47, "effective_density_of_conduction_states_at_300_K_per_cm3": 8.2e+18, "conduction_bottom_at": "Γ", "distance_to_the_next_conduction_band_eV": 0.45, "hole_mass_mₑ": 2.9, "hole_masses_by_direction_mₑ": {"at 7° from a": 1.4, "along b": 5.5, "at 7° from the normal to the ab plane": 9.8}, "hole_density_of_states_mass_mₑ": 3.5, "effective_density_of_valence_states_at_300_K_per_cm3": 1.6e+20, "valence_top_at": "zone-boundary point k = (1, 0, −0.5)", "distance_to_the_next_valence_band_eV": 0.0}, "ground_state": {"method": "r²SCAN", "program": "dft", "energy_above_hull_meV_per_atom": 15, "magnetic_order": "none"}, "run_times": {"this_property": ["r²SCAN single point with band energies (7 atoms, 72 k-points, bands at 86 k-points): 17 s on 4 vCPUs (Intel Xeon).", "r²SCAN single point with band energies, 4 runs (7 atoms, 72 k-points): from 8 s (bands at 320 k-points) to 15 s (bands at 287 k-points) on 16 vCPUs, summing to 46 s.", "BoltzTraP2, band interpolation and Boltzmann transport (7 atoms, 4 bands, 594 irreducible k-points): 9 s on 4 vCPUs (AMD EPYC).", "Together these used 14 vCPU-minutes."]}}